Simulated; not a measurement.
{"formula": "CeY2In3Te6", "space_group": "C2/m", "property": "relaxed structure and formation energy", "method": {"name": "r²SCAN+rVV10", "program": "dft", "known_error": "On compounds with a large volume per atom in our tests, it missed measured formation enthalpies by 0.06 eV per atom and volumes by 1.7% on average. Its competing phases and elements may have used any of our builds. Put on one zero, their energies agreed within 0.13 meV per atom in nine of ten, but about one magnetic run in fifty ended in another state."}, "notes": ["A learned potential took the relaxation's first steps, and DFT finished it. No distortion of lower symmetry was looked for, except any that an order of spins or orbitals brings, so the crystal may be unstable against one.", "The hull is built from a list of measured and predicted phases of these elements, in the same method. Most of those were relaxed by a learned potential and then loosely by DFT, which in a few left the potential's cell as it was.", "In our tests the cohesive energies of 22 transition metals missed by 0.4 eV per atom on average, and a compound carries its elements' errors in proportion.", "A label such as In1 counts that element's sites, in the structure's order.", "Our list of phases has no other structure of this formula, so none was compared.", "r²SCAN leaves the 4f electron of trivalent Ce at the Fermi level, which can make an insulator a metal. A partly filled 4f shell has several states in r²SCAN, and a calculation can end in one that is up to 0.1 eV per atom above the lowest.", "Beside the open 4f shell of trivalent Ce, Eu or Yb, the gap in r²SCAN+rVV10 usually opens at the 4f levels, and was 4 to 8 times too narrow in our tests on five oxides.", "r²SCAN+rVV10 can choose the wrong magnetic order, or give one to a crystal that really has none.", "The moment on Ce is the spin alone, without the orbital moment, which opposes the spin and is usually larger."], "caution": "Some of these results are doubtful; see the notes after them.", "structure": {"cell": {"a": 7.684, "b": 13.299, "c": 8.408, "beta": 107.71}, "sites": [["Ce", "2a", 0, 0, 0], ["Y", "4g", 0, 0.333, 0], ["In", "2d", 0, 0.5, 0.5], ["In", "4h", 0, 0.1646, 0.5], ["Te", "4i", 0.2687, 0, 0.7782], ["Te", "8j", 0.2463, 0.1712, 0.225]], "relaxed_in": "r²SCAN+rVV10", "before_relaxation": {"source": "a calculated one from the Alexandria database", "space_group": "C2/m", "cell": {"a": 7.731, "b": 13.384, "c": 8.515, "beta": 107.61}, "sites": [["Ce", "2a", 0, 0, 0], ["Y", "4g", 0, 0.3332, 0], ["In", "2d", 0, 0.5, 0.5], ["In", "4h", 0, 0.1654, 0.5], ["Te", "4i", 0.2679, 0, 0.7802], ["Te", "8j", 0.2446, 0.1706, 0.2219]]}}, "values": {"formation_energy_eV_per_atom": -1.142, "energy_above_hull_meV_per_atom": 33, "cohesive_energy_eV_per_atom": 4.14, "band_gap_eV": 0.14, "gap_is_direct": false, "least_direct_gap_eV": 0.51, "density_g_per_cm3": 5.79, "volume_Å3_per_atom": 34.1, "magnetic_order": "ferromagnetic", "kind_of_order_is_decided_in_this_method": false, "net_moment_μB_per_formula_unit": 1.0, "dimensions_of_bonding": 3, "is_polar": false, "nearest_neighbours_Å": {"Y–Te": 3.09, "Ce–Te": 3.18, "In–Te": 3.34}, "neighbours": {"Ce": "6 Te (2 at 3.18 and 4 at 3.19 Å) [CeTe₆ octahedron]", "Y": "6 Te (2 at 3.09 and 4 at 3.10 Å) [YTe₆ octahedron]", "In1": "6 Te (2 at 3.34 and 4 at 3.40 Å) [InTe₆ octahedron, angles 81 to 99°]", "In2": "6 Te (2 at 3.34, 2 at 3.40 and 2 at 3.41 Å) [InTe₆ octahedron, angles 81 to 100°]", "Te1": "2 Y at 3.09 Å, 1 Ce at 3.18 Å and 3 In (1 at 3.34 and 2 at 3.40 Å)", "Te2": "2 Y at 3.10 Å, 1 Ce at 3.19 Å and 3 In (1 at 3.34, 1 at 3.40 and 1 at 3.41 Å)"}, "lowest_mixture_of_other_formulas": [{"formula": "Y2Te3", "space_group": "Fddd", "share_of_atoms": 0.417, "formation_energy_eV_per_atom": -1.685, "structure_is_from": "the Materials Project"}, {"formula": "In4Te3", "space_group": "Pnnm", "share_of_atoms": 0.292, "formation_energy_eV_per_atom": -0.377, "structure_is_from": "the Materials Project"}, {"formula": "Ce2Te3", "space_group": "Pnma", "share_of_atoms": 0.208, "formation_energy_eV_per_atom": -1.74, "structure_is_from": "the Materials Project"}, {"formula": "In", "share_of_atoms": 0.083}], "energy_above_that_mixture_meV_per_atom": 33}, "notes_on_the_results": {"notes": ["Through its 6 Te, Ce shares edges with 6 Y and 6 In, and corners with 6 In. Through its 6 Te, Y shares edges with 3 Ce, 3 Y and 6 In, and corners with 6 In. Through its 6 Te, each In shares edges with 2 Ce, 4 Y and 6 In, and corners with 2 Ce and 4 Y.", "The formation energy is relative to fcc Ce, hcp Y (ferromagnetic in r²SCAN+rVV10, unlike the real metal; the moments lower that metal by about 40 meV per Y atom), fcc In and trigonal Te.", "The magnetic order is undecided, since the runs disagree on how the lowest states rank.", "The magnetic order is in doubt, since the runs that ranked the orders may have filled the orbitals differently.", "The band gap runs from the top of the valence bands at the zone-boundary point k = (0, 0, 0.5) in the minority spin to the bottom of the conduction bands at a point near k = (0.57, 0.29, −0.46) in the other. The least direct gap within one spin lies at the zone-boundary point k = (0, 0, 0.5). The calculation leaves out spin–orbit coupling, which may narrow or close its gap. In our tests on 257 tellurides, it took 0.2 eV off the gap in the median, and up to 0.6. Here k is in the reciprocal axes of the conventional cell.", "Its bands and formation energy have no values with spin–orbit coupling, since the further runs for that didn't find the crystal's gap again, even without the coupling. In r²SCAN+rVV10 their gaps are 0.06 eV with it and none without it, on their own k-mesh."]}, "run_times": {"relaxation_and_ground_state": ["The learned potential PET-MAD, first guess at the structure, which DFT may not use (12 atoms): 13 s on 4 vCPUs (AMD EPYC).", "r²SCAN+rVV10 single point (12 atoms, 3×3×3 k-mesh, spin-polarised): 3.2 min on 4 vCPUs (Intel Xeon).", "r²SCAN+rVV10 single point, 10 runs (spin-polarised): from 50 s (24 atoms, 50 k-points, light settings) to 42 min (24 atoms, 50 k-points) on 16 vCPUs, summing to 81 min.", "r²SCAN+rVV10 relaxation, 4 runs (spin-polarised): from 2.7 min (12 atoms, 48 k-points, 6 steps) to 9.8 min (12 atoms, 240 k-points, 2 steps) on 16 vCPUs, summing to 25 min.", "r²SCAN+rVV10 relaxation (24 atoms, 50 k-points, spin-polarised, 2 steps): 21 min on 32 vCPUs (Intel Xeon).", "r²SCAN+rVV10 single point, 3 runs (light settings): from 5 s (12 atoms, 100 k-points) to 1.8 min (24 atoms, 64 k-points, spin-polarised) on 16 vCPUs, summing to 3.4 min.", "r²SCAN+rVV10 single point with band energies, 3 runs (12 atoms, spin-polarised): from 74 s (30 k-points, bands at 14 k-points) to 4.3 min (240 k-points, bands at 32 k-points) on 16 vCPUs, summing to 7.4 min.", "r²SCAN+rVV10+SOC single point with band energies, 2 runs (12 atoms, 30 k-points): 5.4 min (bands at 14 k-points) and 21 min (with a search for the band edges over many further k-points) on 16 vCPUs (Intel Xeon).", "Together these used 50 vCPU-hours."]}}